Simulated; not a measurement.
{"formula": "Sc4O4Se3", "space_group": "Amm2", "property": "refractive index and optical absorption", "method": {"name": "r²SCAN by independent particles, moved to HSE06's gap, without excitons, local fields, phonons or spin–orbit coupling", "program": "dft", "known_error": "In our tests on 54 crystals with direct gaps over 1.2 eV, it missed the refractive index measured below the gap by 3% on average, while Abbe numbers were about a quarter too high, and absorption near the edge was often only half the measured."}, "notes": ["Local fields, which are strong in a molecule or a molecular ion, would lower the index most along its bonds, and can halve the birefringence.", "The onsets share the error of HSE06's gap. In our tests on 150 semiconductors to which it gave 1 to 4 eV, HSE06 missed the measured gap by 0.3 eV on average, and was up to about 1 eV too narrow in ionic ones.", "Coordinates of k are in the reciprocal axes of the conventional cell."], "values": {"refractive_index_at_long_wavelengths": 3.12, "electronic_permittivity": 10.4, "refractive_index_at_589_nm": 4.35, "refractive_index_at_589_nm_by_polarisation": {"along a": 7.53, "along b": 2.86, "along c": 2.66}, "birefringence_at_long_wavelengths": 1.819, "birefringence_at_589_nm": 4.873, "abbe_number": null, "onset_of_direct_absorption_at_1_per_μm_eV": 1.91, "onset_above_band_gap_eV": 0.56, "onset_of_direct_absorption_at_10_per_μm_eV": 1.96, "direct_absorption_at_589_nm_per_μm": 55, "efficiency_of_an_ideal_solar_cell_0.5_μm_thick_by_direct_absorption_percent": 16.8}, "structure": {"cell": {"a": 8.048, "b": 3.58, "c": 11.667}, "sites": [["Sc", "2a", 0, 0, 0.0093], ["Sc", "2b", 0.5, 0, 0], ["Sc", "4c", 0.2411, 0, 0.3462], ["O", "2a", 0, 0, 0.4236], ["O", "2b", 0.5, 0, 0.4063], ["O", "4c", 0.246, 0, 0.9388], ["Se", "2a", 0, 0, 0.6968], ["Se", "4c", 0.3492, 0, 0.6712]], "relaxed_in": "r²SCAN", "starting_structure": "a calculated one, made by putting other elements into a structure from the Materials Project or the Crystallography Open Database and relaxing it with the learned potential PET-OMat"}, "ground_state": {"method": "r²SCAN", "program": "dft", "energy_above_hull_meV_per_atom": 49, "magnetic_order": "none"}, "notes_on_the_results": {"notes": ["Every transition is moved up by 0.45 eV, which makes the least direct gap 1.37 eV, as in HSE06. The band gap in HSE06 is 1.35 eV, and without phonons nothing is absorbed between the two.", "The transition across r²SCAN's least direct gap, at the zone-boundary point k = (0.5, 0, 0), is weak: its Kane energy 2|p|²/m is 0.02 eV, as a mean over polarisations (0.00 along a, 0.06 along b and 0.00 along c). The first transition at that point whose mean Kane energy is 1 eV or more lies 0.55 eV higher.", "Direct absorption that is under 1 per μm, but can still matter in a thick piece, begins at the least direct gap of 1.37 eV.", "Some polarisation reaches 1 per μm at 1.90 eV, and each has done so by 2.38 eV. But they don't all reach it at once until 2.58 eV. By axis, it is first reached at 1.90 eV along a, 2.05 eV along b and 2.38 eV along c.", "Up to 8 eV, the mean ε₂, smoothed, has peaks of 29 at 2.1 eV and 7.4 at 4.8 eV.", "Light of 589 nm lies above the direct gap, so the index there is the real part of a complex one, which we haven't tested and which can change fast with the wavelength. The mean index doesn't rise from 656 nm to 486, where it is 4.60 and 2.62, so it has no Abbe number.", "The mean indices, the absorption, its onsets and the efficiency are from n and k averaged over the three principal polarisations, whose permittivities are the eigenvalues of the complex tensor. The electronic permittivity is the mean of those eigenvalues in the static limit, and so needn't be the mean index squared. At 589 nm the three polarisations have indices of 2.66, 2.86 and 7.53, and coefficients 4πk/λ of 0.10, 1.2 and 163 per μm. Where the polarisations differ much, a real film or powder can be far from their mean, depending on its grains' size and orientation. Strong transitions at lower photon energies push at least one polarisation's ε₁ near or below zero there. Local fields and those transitions' lifetimes would move and weaken that resonance, so the values at this wavelength are only rough.", "Sunlight (AM1.5G) offers 34.8 mA/cm² above the band gap of 1.35 eV, of which a film 500 nm thick on a mirror, with no reflection at its front, absorbs 17.7. With only the radiative loss of a perfect absorber with that gap, a film's efficiency would be 16.8%.", "The remaining notes are on the crystal's structure and ground state.", "At its size, the gap in r²SCAN is typically 20 to 40% too narrow, by our tests, and can be under half the real one."]}, "run_times": {"this_property": ["HSE06 single point with band energies (11 atoms, 96 k-points, bands at 4 k-points): 33 s on 16 vCPUs (AMD EPYC).", "r²SCAN single point with independent-particle optics, 2 runs (11 atoms, 240 k-points): 36 s (1 k-point for the optics, 35 empty bands) and 26 min (56 empty bands) on 4 vCPUs (AMD EPYC).", "Together these used 1.9 vCPU-hours."]}}